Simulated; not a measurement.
{"formula": "Ti5Ni3", "space_group": "I4/mcm", "property": "optical response and colour of a metal", "method": {"name": "r²SCAN", "program": "dft", "known_error": "In our tests on 21 metals, its reflectance near 633 nm missed the measured one by 4 percentage points in the median, but by 19 to 28 in copper, TiN and AuAl₂, and in an earlier test by 38 in VN."}, "notes": ["The spectrum is that of independent particles, without local fields or spin–orbit coupling. The free electrons' damping isn't calculated, but taken as 0.1 eV. The transitions between bands are smeared by 0.1 eV, and their lifetimes, which would smooth peaks and dips, are left out.", "A reflectance is a flat surface's at normal incidence, and the colour is that of its mirror reflection in daylight. They and ε are means over polarisations. The film is free-standing and has that mean ε, and the sunlight is AM1.5G. The sphere is far smaller than the wavelength, and a value for a range is a mean over photon energy. The dip is the lowest clear local minimum from 390 to 750 nm, and its place is only rough.", "The lowest plasmon is taken as the first energy at which ε₁ rises through zero with an ε₂ under 2, or under 5 if that zero is sharp. The strongest peak of energy loss can lie far higher. Over 8 eV ε₁ often grazes zero, so the plasmon can be many eV wide, and another zero could have counted. Its energy hasn't been tested against measurement."], "caution": "The crystal's structure or ground state is in some doubt; see the notes after the results.", "values": {"unscreened_plasma_energy_of_free_electrons_eV": 2.17, "least_unscreened_plasma_energy_over_polarisations_eV": 1.75, "polarisation_of_plasmon_and_onset": "along c", "lowest_plasmon_eV": 11.71, "interband_onset_eV": null, "reflectance_percent": {"450 nm": 54, "550 nm": 55, "633 nm": 54, "650 nm": 55}, "permittivity_at_633_nm": {"ε1": 0.85, "ε2": 22}, "dip_in_reflectance": {"wavelength_nm": 430, "reflectance_percent": 53}, "interband_ε2": {"0.5 eV": 114, "0.75 eV": 65, "1 eV": 55, "1.25 eV": 38, "1.5 eV": 24, "2 eV": 22, "3 eV": 19, "5 eV": 8.4}, "colour_CIELAB": {"L*": 79, "a*": -1, "b*": 1, "C*": 1}, "sunlight_absorbed_by_an_opaque_piece_percent": 39, "daylight_through_a_10_nm_film_percent": 20, "width_of_hyperbolic_range_eV": 0.0, "absorption_of_a_small_sphere_in_water_um2_per_um3": {"400 to 700 nm": 13, "700 to 1350 nm": 4.8}, "mean_interband_ε2_from_800_to_2500_nm": 54}, "structure": {"cell": {"a": 9.745, "c": 4.823}, "sites": [["Ti", "4b", 0, 0.5, 0.25], ["Ti", "16k", 0.0791, 0.2144, 0], ["Ni", "4a", 0, 0, 0.25], ["Ni", "8h", 0.1699, 0.6699, 0]], "relaxed_in": "r²SCAN", "starting_structure": "a calculated one from the Open Quantum Materials Database"}, "ground_state": {"method": "r²SCAN", "program": "dft", "energy_above_hull_meV_per_atom": 50, "magnetic_order": "none"}, "notes_on_the_results": {"notes": ["The free electrons' plasma energy is 2.17 eV (1.7 across c and 2.8 along c). The plasmon is given for light polarised along c, where the crystal conducts best. That polarisation's ε₁ first rises through zero at 1.65 eV, but with an ε₂ of 19 that is too damped to count as a plasmon. The lowest zero that is sharp, or has little loss, is the plasmon at 11.71 eV.", "For light polarised along c, the ε₂ of the transitions between bands is already over 1 at 0.3 eV, the lowest energy that is looked at, so no onset is given. A clear window, in which it stays under 1 just above the plasmon, is looked for only where the plasmon lies under 5 eV.", "The absorption of a small sphere of it in water has no strong, clear peak between 0.5 and 5 eV, but rises to 59 μm² per μm³ by 5 eV. The sphere's plasmon needs ε₁ near −3.5 and a small ε₂.", "From 2.27 eV to 2.79 eV, ε₁ is negative for one polarisation and positive for another, and that is the widest of several such stretches. But to count as hyperbolic it has to be larger in size than ε₂ in both, and no such range is 0.05 eV wide. Within that stretch it comes nearest at 2.64 eV, where ε is −2.7 + 18i across c and 3.1 + 21i along c.", "The remaining notes are on the crystal's structure and ground state.", "Another structure of this formula, one from Alexandria in space group P4/mmm, lies 25 meV per atom below the crystal."]}, "run_times": {"this_property": ["r²SCAN single point with independent-particle optics (16 atoms, 320 k-points, 80-point k-mesh for the optics, 267 bands, k·p interpolation between the k-points): 2.3 min on 4 vCPUs (Intel Xeon)."]}}